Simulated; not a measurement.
{"series": "Binding of L, with a charge of −1, to give Hf(IV) with 4 × L, at a net charge of 0", "what_changes": "the ligand L", "about": "These values are gathered from the members' own records, and the series may have further members that aren't given here. A pair of members is compared in the methods that have both. The methods disagree on it if two put it in opposite orders, each by more than any stated margin, and it's otherwise too close to tell if one is within that margin. Signs are counted likewise. A percentage is null where the mean size is within the margin. Agreement between methods doesn't show that they're right.", "quantities": [{"quantity": "log₁₀ K of binding, with 12 outer waters", "methods_and_checks": ["Single points in def2-TZVPD and SMD water, with any CCSD(T) in a local approximation (DLPNO) and near its basis limit, on B3LYP-D4's structures and vibrations of the lowest forms that a learned potential proposed, at 25 °C. Any CCSD(T) has ωB97M-V's outer waters. All methods share their arrangements, which scatter by about 6 kJ/mol a solute, so small differences between members may be chance. Against 553 binding constants that were measured, or follow from measured constants, ωB97M-V's values with 12 outer waters were 2.5 powers of ten off on average (50% of their mean size), with a mean error of +1.8. The other methods' average misses were: PBE0-D3(BJ) 3.3, r²SCAN-D4 2.9, CCSD(T) 2.5 (on 131). Between like-charged cases that differ only in the ion or the ligand, the 2741 changes were off by 67% of their measured mean size, and 92% of the 1754 of a power of ten or more had the right sign. Within one oxidation state, the 2708 changes were off by 67% of their measured mean size, and 92% of the 1736 of a power of ten or more had the right sign. The check of ωB97M-V, whose marks were 2 powers of ten, 50% and 85%, was missed."], "members": [{"member": "chloride, as Cl⁻", "note": "[HfCl₃(H₂O)₄]⁺ + Cl⁻ ⇌ [HfCl₄(H₂O)₂] + 2 H₂O.", "ωB97M-V": -3.3, "PBE0-D3(BJ)": -0.4, "r²SCAN-D4": -2.0, "CCSD(T)": -1.0}, {"member": "fluoride, as F⁻", "note": "[HfF₃(H₂O)₅]⁺ + F⁻ ⇌ [HfF₄(H₂O)₄] + H₂O. Its record lists a doubt.", "ωB97M-V": 3.8, "PBE0-D3(BJ)": 3.3, "r²SCAN-D4": 3.5, "CCSD(T)": 5.6}], "agreement": {"margin": 0.5, "all methods": {"on_each_member's_sign": {"agree": 1, "disagree": 0, "too_close_to_tell": 1}, "on_each_pair's_order": {"agree": 1, "disagree": 0}}, "PBE0-D3(BJ) against ωB97M-V": {"on_each_member's_sign": {"agree": 1, "disagree": 0, "too_close_to_tell": 1}, "on_each_pair's_order": {"agree": 1, "disagree": 0}, "mean_difference": 1.2, "mean_absolute_difference_as_percent_of_the_mean_size": 47.9, "mean_absolute_difference_in_changes_between_members_as_percent_of_their_mean_size": 47.9}, "r²SCAN-D4 against ωB97M-V": {"on_each_member's_sign": {"agree": 2, "disagree": 0}, "on_each_pair's_order": {"agree": 1, "disagree": 0}, "mean_difference": 0.5, "mean_absolute_difference_as_percent_of_the_mean_size": 22.5, "mean_absolute_difference_in_changes_between_members_as_percent_of_their_mean_size": 22.5}, "CCSD(T) against ωB97M-V": {"on_each_member's_sign": {"agree": 2, "disagree": 0}, "on_each_pair's_order": {"agree": 1, "disagree": 0}, "mean_difference": 2.05, "mean_absolute_difference_as_percent_of_the_mean_size": 57.7, "mean_absolute_difference_in_changes_between_members_as_percent_of_their_mean_size": 7.0}}}, {"quantity": "log₁₀ K of binding, with no outer waters", "methods_and_checks": ["Single points in def2-TZVPD and SMD water, with any CCSD(T) in a local approximation (DLPNO) and near its basis limit, on B3LYP-D4's structures and vibrations of the lowest forms that a learned potential proposed, at 25 °C. Each species' form was chosen by ωB97M-V, allowing for outer waters, and so needn't be its lowest without them, or in another method. Against 553 binding constants that were measured, or follow from measured constants, ωB97M-V's values with no outer waters were 9.3 powers of ten off on average (185% of their mean size), with a mean error of +9.3. The other methods' average misses were: PBE0-D3(BJ) 10.0, r²SCAN-D4 10.1, LC-ωPBE-D3(BJ) 10.4, CCSD(T) 9.1 (on 188). Between like-charged cases that differ only in the ion or the ligand, the 2741 changes were off by 121% of their measured mean size, and 93% of the 1754 of a power of ten or more had the right sign. Within one oxidation state, the 2708 changes were off by 120% of their measured mean size, and 93% of the 1736 of a power of ten or more had the right sign. The check of ωB97M-V, whose marks were 2 powers of ten, 50% and 85%, was missed."], "members": [{"member": "chloride, as Cl⁻", "note": "[HfCl₃(H₂O)₄]⁺ + Cl⁻ ⇌ [HfCl₄(H₂O)₂] + 2 H₂O.", "ωB97M-V": 8.8, "PBE0-D3(BJ)": 11.0, "r²SCAN-D4": 9.8, "LC-ωPBE-D3(BJ)": 10.2, "CCSD(T)": 11.1}, {"member": "fluoride, as F⁻", "note": "[HfF₃(H₂O)₅]⁺ + F⁻ ⇌ [HfF₄(H₂O)₄] + H₂O. Its record lists a doubt.", "ωB97M-V": 19.4, "PBE0-D3(BJ)": 19.4, "r²SCAN-D4": 20.5, "LC-ωPBE-D3(BJ)": 18.6, "CCSD(T)": 21.2}], "agreement": {"margin": 0.5, "all methods": {"on_each_member's_sign": {"agree": 2, "disagree": 0}, "on_each_pair's_order": {"agree": 1, "disagree": 0}}, "PBE0-D3(BJ) against ωB97M-V": {"on_each_member's_sign": {"agree": 2, "disagree": 0}, "on_each_pair's_order": {"agree": 1, "disagree": 0}, "mean_difference": 1.1, "mean_absolute_difference_as_percent_of_the_mean_size": 7.8, "mean_absolute_difference_in_changes_between_members_as_percent_of_their_mean_size": 20.8}, "r²SCAN-D4 against ωB97M-V": {"on_each_member's_sign": {"agree": 2, "disagree": 0}, "on_each_pair's_order": {"agree": 1, "disagree": 0}, "mean_difference": 1.05, "mean_absolute_difference_as_percent_of_the_mean_size": 7.4, "mean_absolute_difference_in_changes_between_members_as_percent_of_their_mean_size": 0.9}, "LC-ωPBE-D3(BJ) against ωB97M-V": {"on_each_member's_sign": {"agree": 2, "disagree": 0}, "on_each_pair's_order": {"agree": 1, "disagree": 0}, "mean_difference": 0.3, "mean_absolute_difference_as_percent_of_the_mean_size": 7.8, "mean_absolute_difference_in_changes_between_members_as_percent_of_their_mean_size": 20.8}, "CCSD(T) against ωB97M-V": {"on_each_member's_sign": {"agree": 2, "disagree": 0}, "on_each_pair's_order": {"agree": 1, "disagree": 0}, "mean_difference": 2.05, "mean_absolute_difference_as_percent_of_the_mean_size": 14.5, "mean_absolute_difference_in_changes_between_members_as_percent_of_their_mean_size": 4.7}}}, {"quantity": "the product's shortest bond from the centre to that ligand, in Å", "methods_and_checks": ["B3LYP-D4 in C-PCM water, with no outer waters. Each species' form was chosen by ωB97M-V, allowing for outer waters, and so needn't be its lowest without them, or in another method."], "members": [{"member": "chloride, as Cl⁻", "note": "In [HfCl₄(H₂O)₂].", "B3LYP-D4": 2.414}, {"member": "fluoride, as F⁻", "note": "In [HfF₄(H₂O)₄].", "B3LYP-D4": 2.015}]}]}